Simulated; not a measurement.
{"fragment": "WBr4", "formula": "WBr4", "face": "tetragonal WSi₂(112)", "about": "Part of a network of reactions for the thermal atomic layer deposition of WSi2 on itself. The slab was cut from the crystal at rev-vdW-DF2's lattice (a = 3.226, c = 7.858 Å), and is 8.4 Å thick, with its lowest 57% of atoms held and Si outermost. In rev-vdW-DF2 it had the lowest surface energy of 19 endings of 9 low-index faces that aren't polar, each in its smallest cell, at chemical potentials midway between those of the film's equilibria with its two neighbouring solids. In rev-vdW-DF2's tests of this slab with Cl, CO and an adatom, a finer k-mesh than the energies' moved an energy of adsorption by up to 0.005 eV (0.3%), a wider cell (where the site was the same) by 0.04 eV (2.4%), and more held layers by 0.09 eV (5.5%), where the percentages are of those energies' mean size. Its outer atoms shift off their symmetric places, in patterns that lie within 0.02 eV a cell of one another. The film is taken to be this form of the crystal, though it may grow in another, or be amorphous.", "method": "Plane-wave PAW DFT. rev-vdW-DF2 made the structures and vibrations, from starts that learned potentials proposed, and r²SCAN+rVV10, optB88-vdW and RPBE are single points on those structures. optB88-vdW is close kin to rev-vdW-DF2, so their agreement shows little, and RPBE has no dispersion, so it binds large fragments too weakly. A star marks what is adsorbed. Each fragment is alone in its cell on a clean face, where a film that grows is crowded and rough. Energies are electronic, with no zero-point energy unless they say so. The slab is W24Si60, with its lowest 48 atoms held, in a cell of 1.24 nm² by 25 Å, with a dipole correction. Its k-mesh is 2×2 shifted for structures and 3×3 for energies, which are extrapolated from a Gaussian smearing of 0.2 eV. Each energy had a search for lower electronic states. rev-vdW-DF2's also tested for a magnet, and the other methods have spin only where it found one. Free molecules and solids were relaxed in rev-vdW-DF2 too, in cells and meshes of their own, and each method has one cutoff for them and the slab. Atoms count as bonded within 1.22 times the sum of their covalent radii plus 0.1 Å, and hollows of different stacking aren't told apart. Wavenumbers are with the slab held still, so by the reduced mass the stretch of a bond to one of its atoms is too low, by up to about half where that atom is much the lighter.", "search": "The learned potential PET-MAD relaxed 112 starts, which were made by docking it at random sites. It then tried 96 changes to the lowest. Another learned potential relaxed 144 more starts. DFT relaxed 5 of the proposed structures.", "known_errors": ["Against 9 binding energies of H, O and small molecules on Ru, Rh and Ir, derived from measurements, the mean absolute error was 0.33 eV (29% of the mean size) in rev-vdW-DF2, 0.49 (43%) in r²SCAN+rVV10, 0.33 (29%) in optB88-vdW and 0.29 (25%) in RPBE. In rev-vdW-DF2, all of them were too strong. RPBE's error is mostly that of NH₃ and two alkanes, which it binds too weakly or not at all. In rev-vdW-DF2, 7 differences between them of over 0.2 eV (0.61 on average) were 25% off, and 100% had the right sign. So rev-vdW-DF2 missed our pass mark (0.2 eV and 25%, with differences under 50% off and 85% right in sign). Trends between faces are barely tested. No measured case had a halogen, a precursor or a large ligand, or was on Mo or a compound.", "In all 26 whole reactions that were checked against tabulated enthalpies (of metal halides, carbonyls and RuO₄), all four methods put the way from the gaseous precursor to the film too far uphill, by a mean 1.6 to 1.9 eV a molecule (47% to 57% of the mean size). Their spread doesn't show this error, and how it's shared among the steps is unknown.", "A random 75 early fragments were searched again, about three times as hard and from another seed. In rev-vdW-DF2 that found a state over 0.1 eV lower (3% of a mean formation energy) in 6 of them, by at most 0.8 eV. The larger ones among them had had about 50 to 65 starts on PET-MAD, where later ones have 112."], "first_starts_that_became_something_else_on_PET-MAD": {"WBr2* + 2 Br*": 18, "WBr3* + Br*": 5, "WBr* + 3 Br*": 1}, "adsorption_energy_eV": {"reaction": "WBr4(g) → WBr4*", "unpaired_electrons_in_the_gas": 2, "rev-vdW-DF2": -3.27, "r²SCAN+rVV10": -3.07, "optB88-vdW": -3.21, "RPBE": -1.5, "range": "1.77 eV, 64% of their mean size (0.20 eV without RPBE)", "signs": "agree"}, "formation_energy_eV": {"reaction": "W(solid) + 4 HBr(g) → WBr4* + 2 H2(g)", "rev-vdW-DF2": -3.36, "r²SCAN+rVV10": -3.46, "optB88-vdW": -3.66, "RPBE": -1.81, "range": "1.85 eV, 60% of their mean size (0.30 eV without RPBE)", "signs": "agree"}, "desorption": {"about": "Whole, by detailed balance with an ideal gas, assuming that every collision sticks with no barrier, on 15 sites a nm². It may react sooner. The adsorbate's atoms vibrate harmonically on a rigid slab, with imaginary modes and those under 50 cm⁻¹ raised to that, which understates the entropy of what is loosely bound.", "°C": [200, 300, 400], "rev-vdW-DF2_zero_point_change_on_adsorbing_eV": 0.02, "free_energy_of_adsorption_at_10_Pa_eV": {"rev-vdW-DF2": [-1.81, -1.52, -1.24], "r²SCAN+rVV10": [-1.62, -1.33, -1.04], "optB88-vdW": [-1.75, -1.46, -1.18], "RPBE": [-0.04, 0.25, 0.53]}, "log10_rate_constant_per_s": {"rev-vdW-DF2": [-15.7, -9.9, -5.8], "r²SCAN+rVV10": [-13.7, -8.2, -4.3], "optB88-vdW": [-15.1, -9.3, -5.3], "RPBE": [3.1, 5.7, 7.5], "range": [18.8, 15.6, 13.3], "range_without_RPBE": [2.0, 1.7, 1.5]}}, "in_rev-vdW-DF2": {"bonded": "W to 3 Si and 1 W; Br to 1 Si (×2)", "bonds_to_the_slab_Å": {"W1–Si(s)": [2.52, 2.52, 3.16], "W1–W(s)": [2.68], "Br2–Si(s)": [2.37], "Br4–Si(s)": [2.82]}, "own_bonds_Å": {"W1–Br2": 2.85, "W1–Br3": 2.52, "W1–Br4": 2.6, "W1–Br5": 2.61}, "bader_charge_e": -0.92, "bader_charges_e": {"W1": 0.95, "Br2": -0.54, "Br3": -0.43, "Br4": -0.44, "Br5": -0.46}, "work_function_eV": {"clean": 4.63, "with_it": 5.16}, "d_band_centre_of_the_bonded_atoms_when_clean_eV": -0.31, "largest_move_of_a_slab_atom_Å": 0.6, "wavenumbers_cm-1": "23 34 40 48 70 79 91 97 104 108 136 158 178 180 204", "poses_and_their_eV_above_it_on_the_structures_mesh": [["W to 3 Si and 1 W; Br to 1 Si (×2)", 0.0], ["W to 3 Si and 1 W; Br to 1 Si", 0.01], ["W to 2 Si and 1 W; Br to 1 Si (×2)", 0.13]], "structure_Å": "W1 0.00 0.00 1.37; Br2 -2.57 -0.71 2.39; Br3 0.42 -2.34 2.22; Br4 -0.70 2.23 2.51; Br5 2.26 0.46 2.59; W(s) -0.86 0.19 -1.16; Si(s) 1.60 -0.71 -0.43; Si(s) 0.74 2.03 0.09; Si(s) -2.67 -1.06 0.05"}, "doubts": ["Some of these results are doubtful; see the notes after them."], "notes_on_the_results": {"doubts": ["It moves distant atoms of the slab by up to 0.45 Å, so its energy may include a change of the face itself."]}, "run_times": ["a search for a fragment's poses with the learned potential PET-MAD (89 atoms): 509 s on 16 vCPUs (AMD EPYC).", "relaxations with a learned potential, and not DFT (89 atoms): 41 s on one shared H100.", "rev-vdW-DF2 relaxation of a slab, 6 runs (84 to 89 atoms): 26 to 235 s each on 16 vCPUs (AMD EPYC).", "rev-vdW-DF2 single point on a slab, with a search for lower electronic states, 3 runs (84 to 89 atoms): 16 to 219 s each on 16 vCPUs (AMD EPYC).", "r²SCAN+rVV10 single point on a slab, with a search for lower electronic states, 2 runs (84 to 89 atoms): 82 to 154 s each on 16 vCPUs (AMD EPYC).", "optB88-vdW single point on a slab, with a search for lower electronic states, 2 runs (84 to 89 atoms): 29 to 44 s each on 16 vCPUs (AMD EPYC).", "RPBE single point on a slab, with a search for lower electronic states, 2 runs (84 to 89 atoms): 19 to 32 s each on 16 vCPUs (AMD EPYC).", "rev-vdW-DF2 force constants of an adsorbate by finite differences in the DFT code (89 atoms): 853 s on 16 vCPUs (Intel Xeon)."]}